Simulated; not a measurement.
{"formula": "Mg9Ag11Al4", "space_group": "Cmmm", "property": "relaxed structure and formation energy", "method": {"name": "r²SCAN", "program": "dft", "known_error": "On alloys and other crystals with few anions or none in our tests, it missed measured formation enthalpies by 0.05 eV per atom and volumes by 1.5% on average. Its competing phases and elements may have used any of our builds. Put on one zero, their energies agreed within 0.13 meV per atom in nine of ten, but about one magnetic run in fifty ended in another state."}, "notes": ["A learned potential took the relaxation's first steps, and DFT finished it. No distortion of lower symmetry was looked for, except any that an order of spins or orbitals brings, so the crystal may be unstable against one.", "The hull is built from a list of measured and predicted phases of these elements, in the same method. Most of those were relaxed by a learned potential and then loosely by DFT, which in a few left the potential's cell as it was.", "In our tests the cohesive energies of 22 transition metals missed by 0.4 eV per atom on average, and a compound carries its elements' errors in proportion.", "The states at the Fermi level are averaged over about 0.1 eV.", "A label such as Mg1 counts that element's sites, in the structure's order.", "The formation energy is relative to hcp Mg, fcc Ag and fcc Al.", "Our list of phases has no other structure of this formula, so none was compared."], "values": {"formation_energy_eV_per_atom": -0.129, "energy_above_hull_meV_per_atom": 52, "cohesive_energy_eV_per_atom": 2.68, "band_gap_eV": 0.0, "states_at_fermi_level_per_eV_per_atom": 0.26, "unenhanced_sommerfeld_coefficient_mJ_per_K2_per_mol_of_atoms": 0.61, "density_g_per_cm3": 5.87, "volume_Å3_per_atom": 17.85, "magnetic_order": "none", "dimensions_of_bonding": 3, "is_polar": false, "nearest_neighbours_Å": {"Ag–Al": 2.71, "Mg–Ag": 2.81, "Mg–Al": 2.91}, "neighbours": {"Mg1": "4 Al at 2.99 Å, 8 Ag (4 at 3.00 and 4 at 3.46 Å) and 2 Mg at 3.05 Å", "Mg2": "8 Ag at 2.82 to 3.14 Å, 1 Al at 2.91 Å and 3 Mg (1 at 3.04 and 2 at 3.05 Å) [anticuboctahedron]", "Mg3": "8 Ag at 2.81 to 3.04 Å, 1 Al at 2.97 Å and 4 Mg (2 at 3.05, 1 at 3.33 and 1 at 3.36 Å)", "Ag1": "8 Mg at 2.81 Å and 2 Ag at 3.05 Å", "Ag2": "4 Al at 2.71 Å, 6 Mg (4 at 3.04 and 2 at 3.46 Å) and 2 Ag at 3.05 Å", "Ag3": "4 Al at 2.72 Å, 6 Mg (2 at 3.00 and 4 at 3.14 Å) and 2 Ag at 3.05 Å", "Ag4": "8 Mg (4 at 2.90 and 4 at 2.92 Å) and 4 Ag (2 at 3.05 and 2 at 3.09 Å)", "Ag5": "2 Al at 2.71 Å, 6 Mg (2 at 2.82, 2 at 2.89 and 2 at 2.93 Å) and 4 Ag (1 at 3.04, 2 at 3.05 and 1 at 3.09 Å) [anticuboctahedron]", "Al": "6 Ag (4 at 2.71 and 2 at 2.72 Å), 3 Mg (1 at 2.91, 1 at 2.97 and 1 at 2.99 Å) and 2 Al at 3.05 Å"}, "lowest_mixture_of_other_formulas": [{"formula": "Mg5Ag6Al", "space_group": "Immm", "share_of_atoms": 0.625, "formation_energy_eV_per_atom": -0.197, "structure_is_from": "Alexandria"}, {"formula": "MgAgAl", "space_group": "Cmcm", "share_of_atoms": 0.25, "formation_energy_eV_per_atom": -0.153, "structure_is_from": "our own calculations"}, {"formula": "MgAg2Al", "space_group": "Fm-3m", "share_of_atoms": 0.125, "formation_energy_eV_per_atom": -0.158, "structure_is_from": "the Materials Project"}], "energy_above_that_mixture_meV_per_atom": 52}, "structure": {"cell": {"a": 13.613, "b": 20.669, "c": 3.045}, "sites": [["Mg", "2a", 0, 0, 0], ["Mg", "8p", 0.1117, 0.2356, 0], ["Mg", "8p", 0.1224, 0.4187, 0], ["Ag", "2c", 0.5, 0, 0.5], ["Ag", "4h", 0.2286, 0, 0.5], ["Ag", "4j", 0, 0.1253, 0.5], ["Ag", "4j", 0, 0.3295, 0.5], ["Ag", "8q", 0.2269, 0.322, 0.5], ["Al", "8p", 0.161, 0.0987, 0]], "relaxed_in": "r²SCAN", "before_relaxation": {"source": "a calculated one from the Alexandria database", "space_group": "Cmmm", "cell": {"a": 13.625, "b": 21.157, "c": 3.054}, "sites": [["Mg", "2a", 0, 0, 0], ["Mg", "8p", 0.1119, 0.2338, 0], ["Mg", "8p", 0.1239, 0.4197, 0], ["Ag", "2c", 0.5, 0, 0.5], ["Ag", "4h", 0.2229, 0, 0.5], ["Ag", "4j", 0, 0.1269, 0.5], ["Ag", "4j", 0, 0.329, 0.5], ["Ag", "8q", 0.2245, 0.3215, 0.5], ["Al", "8p", 0.1616, 0.0993, 0]]}}, "notes_on_the_results": {"notes": ["No lower state came from starting with parallel spins."]}, "run_times": {"relaxation_and_ground_state": ["The learned potential PET-MAD, first guess at the structure, which DFT may not use (24 atoms): 7 s on 4 vCPUs (AMD EPYC).", "r²SCAN single point, 2 runs (24 atoms): 29 s (24 k-points, spin-polarised) and 30 s (72 k-points, light settings) on 4 vCPUs (Intel Xeon).", "r²SCAN single point, 3 runs (24 atoms): from 16 s (72 k-points, spin-polarised, light settings) to 20 s (216 k-points) on 16 vCPUs (Intel Xeon), summing to 53 s.", "r²SCAN relaxation, 2 runs (24 atoms): 30 s (216 k-points, 5 steps) and 39 s (108 k-points, 6 steps) on 16 vCPUs (Intel Xeon).", "r²SCAN single point with band energies (24 atoms, 126 k-points, bands at 130 k-points): 31 s on 16 vCPUs (Intel Xeon).", "Together these used 45 vCPU-minutes."]}}